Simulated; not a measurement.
{"reaction": "[VOF(OH)(H₂O)₃]⁺ + e⁻ ⇌ [VOF(OH)(H₂O)₃]", "what": "Reduction of V(V) with 1 × fluoride, at a net charge of +1, to V(IV), with no proton", "ligand": {"name": "fluoride", "as_a_neutral_molecule": "HF", "SMILES_without_its_movable_protons,_and_with_its_donors_numbered": "[F-:1]"}, "about": "An equilibrium in water at 25 °C and infinite dilution, of the sort that decides what wet etches, cleans and polishes dissolve and keep in solution. A complex here has one central atom, and is given in its lowest form found, with whatever number of bound waters that has. Ions and ligands are crossed to fill series, so many of these species would really precipitate, polymerise or react further, or form too slowly to be seen, and none of that is considered.", "series": ["Reduction of M(V) with 1 × fluoride, at a net charge of +1, to M(IV), with no proton", "Reduction of V(V) with 1 × L, at a net charge of +1, to V(IV), with no proton", "Reduction of V(V) with n × fluoride, at a net charge of +1, to V(IV), with no proton", "Reduction of V(V) with 1 × fluoride, at a net charge of q, to V(IV), with no proton"], "method": {"solvent": "There are two models of the water, both inside a continuum. The fuller one gives each solute 12 explicit outer waters, beyond any that are bound to its centre. The other has no outer waters. The continuum has no hydrogen bonds, and hydrates small or highly charged ions too weakly, so without outer waters a reaction that neutralises charge is often too favourable by many powers of ten.", "structures": "The learned potential OrbMol-v2, with a cheap continuum and corrections from DFT, searched the number of bound waters, the donors, the protons' places, the shape and the conformation. The lowest forms were then relaxed in B3LYP-D4 by PySCF, in C-PCM water with SMD's radii, with def2-SVP on H to F, def2-TZVP on heavier atoms (less the main groups' f functions), and diffuse functions on N, chalcogens and halogens. They were ranked by their free energy in ωB97M-V, the main method, less 8 kJ/mol for each bound water, which is our estimate of its gain from outer waters. The lowest was given outer waters, as were any close second and any likely form with one or two more bound waters, which may last only among outer ones. The lowest of those was then taken, by that method and the potential's vibrations, or by DFT's own where those were in doubt. It's used in every method. The model with no outer waters uses the form from which that cluster was begun, which needn't be its own lowest. Except under its clusters, a species is described below as it is with no outer waters.", "outer_waters": "The learned potential searched about 250 arrangements of the outer waters on that form, and B3LYP-D4 relaxed the whole of the likeliest cluster in which the solute keeps its protons and ligands. Its vibrations are from one-sided differences of DFT's forces, less the potential's estimate of their anharmonic error. A solute X has the chemical potential of X(H₂O)₁₂, less that of (H₂O)₁₂ at a twelfth of the liquid's concentration. One minimum so stands for the liquid's many arrangements. Bound waters may come off as it relaxes, which leaves more than 12 outer ones, and those further ones are subtracted at water's own chemical potential. The solute's conformation isn't searched again among the waters, so it may keep an inner hydrogen bond that they would really open. A free ligand, or an ion with only water's ligands, usually has the mean of two or three independent searches. Any CCSD(T) value with outer waters is ωB97M-V's, plus what CCSD(T) changes in the reaction without them, in which each proton is for this counted as H₃O⁺ less H₂O. There is none if a species has another form among the waters.", "free_energies": "All methods share the terms for nuclear motion: a rigid rotor with B3LYP-D4's unscaled harmonic vibrations, from differences of its forces, with Grimme's free-rotor entropy for modes under about 100 cm⁻¹. Small imaginary wavenumbers, which waters' nearly free turns often give, count as real. The terms include the spin's multiplicity and the symmetry number, which for a complex and its clusters is that of its donors on the nearest ideal polyhedron, halved if it's chiral and its ligand isn't. A linear complex has the whole molecule's, if that is larger. Other forms, conformers and orbital degeneracy aren't counted. Solutes are at 1 mol/L, and water is the pure liquid.", "stand_ins": "So it searched again, with a closed-shell element standing in for the centre, for the outer waters of [VOF(OH)(H₂O)₃]⁺. DFT relaxed both results with the real element, and the second was taken if it was clearly lower or a new form.", "energies": "Final energies are single points by PySCF, in the def2-TZVPD basis with density fitting, in SMD's continuum of water at 25 °C, with SMD18's radii for Br and I and at least 2 Å for each metal. Elements past Kr have def2's scalar-relativistic core potentials, and there is no other relativity, no spin–orbit coupling and no counterpoise correction. The second continuum is C-PCM, with 1.2 times the van der Waals radii (1.32 Å for H, and at least 2.4 Å for metals) and no surface tensions. The values in a vacuum are on the same structures. There most ions with two or more negative charges don't bind their last electrons, which only the basis holds in. Open shells are unrestricted. Several fillings of the centre's open shell were tried where its levels lie close.", "water": "With outer waters, a water molecule's chemical potential is the step from (H₂O)₁₂ to (H₂O)₁₃, by the means of about 16 searches of each. Without them, it's that of one molecule in the continuum, at 55.34 mol/L.", "protons": "With outer waters, the proton's chemical potential is calculated, as the step from (H₂O)₁₂ to H⁺(H₂O)₁₂. Without them it isn't calculated: its hydration free energy is −1112.5 kJ/mol, which Tissandier and colleagues derived from measurements (as given by Kelly, Cramer and Truhlar, J. Phys. Chem. B 111, 408).", "electrons": "The electron is at the standard hydrogen electrode, with H₂ gas at 1 bar calculated in the same method.", "properties": "Charges, spins and Wiberg's bond orders are of ωB97M-V's orbitals in SMD, in intrinsic atomic orbitals that are built on the free atoms' Hartree–Fock orbitals. The frontier levels are that calculation's too, where the lowest empty one is often a diffuse state, and the dipole is about the centre of mass.", "tests": "Of 464 species that were searched again with twice the starts, 13 came out over 14 kJ/mol lower with outer waters, which is 2.5 powers of ten in a constant, and 13 as much higher. The largest fall was 25 kJ/mol. Of 925 searches of outer waters on ions that had several, 1 ended over 25 kJ/mol above their middle one, or the lower of two. Such a stray is left out, but wouldn't be noticed in a complex with a ligand, which nearly always has only one. In 189 reactions with no outer waters, ωB97M-V/def2-QZVPPD was 2.9 kJ/mol from the main method on average (4.2% of their free energies' mean size). In 189 reactions with no outer waters, ωB97M-V by Psi4 was 0.9 kJ/mol from the main method on average (1.3% of their free energies' mean size).", "runs": "The runs below include those on rival forms, whose warnings needn't apply to the forms that are used."}, "doubts": ["Some of these results are doubtful; see the notes after them."], "results": [{"model": "with 12 outer waters", "equation": "[VOF(OH)(H₂O)₃]⁺ + e⁻ ⇌ [VOF(OH)(H₂O)₃]", "known_error": "Against 76 potentials that were measured, or follow from measured constants, ωB97M-V's values with 12 outer waters were 0.20 V off on average (34% of their mean size), with a mean error of +0.12. The other methods' average misses were: PBE0-D3(BJ) 0.19, r²SCAN-D4 0.31, CCSD(T) 0.08 (on 12). Between like-charged cases that differ only in the ion or the ligand, the 104 changes were off by 35% of their measured mean size, and 96% of the 83 of 0.2 V or more had the right sign. Within one oxidation state, the 46 changes were off by 14% of their measured mean size, and 100% of the 35 of 0.2 V or more had the right sign. The check of ωB97M-V, whose marks were 0.3 V, 50% and 85%, was passed. For the 4 with this case's charges, the mean error was +0.19. Too few have this ion or this ligand to give an error for those.", "scatter": "Independent searches of one solute's outer waters scatter by about 6 kJ/mol, which here is a standard deviation of about 0.08 in the value.", "standard potential against the hydrogen electrode, in V": {"ωB97M-V": 1.15, "PBE0-D3(BJ)": 0.99, "r²SCAN-D4": 0.42}, "agreement": "The 3 methods agree in sign, and span 0.73, or 63% of ωB97M-V's value. They share the structures and the model of the water, whose errors aren't in that spread."}, {"model": "with no outer waters", "equation": "[VOF(OH)(H₂O)₃]⁺ + e⁻ ⇌ [VOF(OH)(H₂O)₃]", "known_error": "Against 76 potentials that were measured, or follow from measured constants, ωB97M-V's values with no outer waters were 0.47 V off on average (83% of their mean size), with a mean error of +0.43. The other methods' average misses were: PBE0-D3(BJ) 0.36, r²SCAN-D4 0.27, LC-ωPBE-D3(BJ) 0.44, CCSD(T) 0.29 (on 12). Between like-charged cases that differ only in the ion or the ligand, the 104 changes were off by 29% of their measured mean size, and 99% of the 83 of 0.2 V or more had the right sign. Within one oxidation state, the 46 changes were off by 18% of their measured mean size, and 100% of the 35 of 0.2 V or more had the right sign. The check of ωB97M-V, whose marks were 0.3 V, 50% and 85%, was missed. For the 4 with this case's charges, the mean error was +0.48. Too few have this ion or this ligand to give an error for those.", "standard potential against the hydrogen electrode, in V": {"ωB97M-V": 1.29, "PBE0-D3(BJ)": 0.98, "r²SCAN-D4": 0.44, "LC-ωPBE-D3(BJ)": 1.11}, "agreement": "The 4 methods agree in sign, and span 0.85, or 66% of ωB97M-V's value. They share the structures and the model of the water, whose errors aren't in that spread.", "in_another_continuum": {"ωB97M-V in C-PCM": 1.36}}], "free_energy's_parts_kJ_per_mol, with H₂ as the reductant": {"ωB97M-V energy in a vacuum": 798.9, "ωB97M-V SMD solvation": 218.6, "the protons' cited hydration": -1112.5, "B3LYP-D4 nuclear motion, with spin and symmetry": -29.0, "total with no outer waters": -124.1, "ωB97M-V change to the model with outer waters": 13.3, "total with 12 outer waters": -110.8}, "species": [{"species": "[VOF(OH)(H₂O)₃]⁺", "spin": "singlet", "coordination_number": 6, "shape": "distorted octahedral", "opposite_each_other": ["F and H₂O", "H₂O and O", "H₂O and OH"], "bonds_to_the_centre": [{"donor": "F", "B3LYP-D4_lengths_Å": [1.776], "ωB97M-V_bond_orders": [0.73]}, {"donor": "O", "B3LYP-D4_lengths_Å": [1.564], "ωB97M-V_bond_orders": [2.17]}, {"donor": "OH", "B3LYP-D4_lengths_Å": [1.762], "ωB97M-V_bond_orders": [1.09]}, {"donor": "H₂O", "B3LYP-D4_lengths_Å": [2.082, 2.097, 2.288], "ωB97M-V_bond_orders": [0.32, 0.32, 0.16]}], "ωB97M-V_charges_e": {"V": 1.54, "F": -0.49, "H₂O, on average": 0.18, "OH": -0.23, "O": -0.35}, "most_positive_proton": {"on": "O", "ωB97M-V_charge_e": 0.453, "B3LYP-D4_bond_length_Å": 0.973}, "ωB97M-V_levels_eV": {"highest filled": -12.195, "lowest empty": -1.416}, "ωB97M-V_dipole_D": 14.07, "ωB97M-V_SMD_solvation_energy_kJ_per_mol": -392.2, "B3LYP-D4_zero_point_energy_kJ_per_mol": 248.7, "symmetry_number": 0.5, "searched": {"relaxations by the learned potential": 264, "constitutions ranked by DFT": 15, "forms that DFT began to relax": 6}, "other_forms": [{"form": "[VOF(OH)(H₂O)₂]⁺", "spin": "singlet", "shape": "trigonal bipyramidal", "donors": {"F": 1, "OH": 1, "H₂O": 2, "O": 1}, "free_energy_above_it_with_no_outer_waters_kJ_per_mol": {"ωB97M-V": 10.9, "PBE0-D3(BJ)": 7.5, "r²SCAN-D4": 15.5, "LC-ωPBE-D3(BJ)": 6.3}}], "B3LYP-D4_harmonic_wavenumbers_cm⁻¹": "96 137 149 158 164 177 219 239 251 266 273 308 324 342 351 404 473 493 517 563 632 681 712 749 789 1082 1554 1577 1596 3697 3714 3725 3750 3795 3796 3829", "B3LYP-D4_atoms_Å": "V 0.000 0.000 0.000; F -0.974 -0.236 -1.467; O -1.037 2.038 -0.093; O 0.564 0.839 1.837; O 1.449 0.741 -0.676; O 0.518 -1.439 0.325; O -1.763 -0.284 1.070; H -1.262 2.358 -0.982; H -0.622 2.788 0.363; H 1.182 1.589 1.776; H -0.142 1.114 2.448; H 1.379 1.685 -0.920; H -1.736 -0.824 1.879; H -2.265 0.525 1.273", "its_clusters_with_outer_waters": [{"hydrogen_bonds_given_to_the_outer_waters": 7, "hydrogen_bonds_taken_from_them": 3, "ωB97M-V_charge_on_them_e": 0.5, "B3LYP-D4_bonds_to_the_centre_Å": {"F": [1.822], "O": [1.572], "OH": [1.751], "H₂O": [1.993, 2.071, 2.4]}, "ωB97M-V_chemical_potential_less_that_with_no_outer_waters_kJ_per_mol": -30.2}], "the_first_cluster's_B3LYP-D4_atoms_Å": "V 0.000 0.000 0.000; F -1.415 0.518 -1.024; O -0.637 2.035 1.102; O 1.081 -0.124 1.670; O 1.222 0.982 -0.780; O 0.333 -1.422 -0.581; O -1.474 -0.755 1.243; H -0.997 2.699 0.466; H 0.140 2.484 1.505; H 1.928 0.423 1.755; H 0.655 -0.192 2.583; H 1.241 2.003 -0.741; H -1.213 -1.570 1.765; H -1.868 -0.132 1.908; O -2.260 2.416 -2.811; H -3.217 2.354 -2.954; H -2.029 1.624 -2.286; O 0.015 -0.349 4.048; H 0.620 0.015 4.747; H -0.778 0.225 4.007; O -1.350 3.951 -0.763; H -1.788 3.528 -1.543; H -1.848 4.758 -0.565; O 2.896 4.282 -2.950; H 2.452 4.209 -3.810; H 3.232 5.192 -2.926; O 1.344 3.570 -0.829; H 1.863 3.879 -1.612; H 0.412 3.874 -0.938; O 1.667 3.471 1.837; H 1.681 3.722 0.881; H 1.696 4.297 2.342; O 3.250 1.285 1.937; H 3.682 1.188 1.054; H 2.822 2.177 1.943; O -2.178 1.090 3.091; H -1.734 1.693 2.447; H -3.064 1.447 3.253; O 4.112 0.430 4.384; H 4.832 0.999 4.697; H 3.888 0.767 3.483; O 4.024 0.766 -0.644; H 3.070 0.748 -0.872; H 4.392 1.492 -1.171; O -0.669 -2.715 2.836; H -0.397 -2.036 3.494; H -1.380 -3.219 3.262; O 1.800 0.617 5.831; H 1.897 0.057 6.616; H 2.669 0.555 5.358"}, {"species": "[VOF(OH)(H₂O)₃]", "spin": "doublet", "spins_tried": ["doublet"], "ωB97M-V_⟨S²⟩": 0.763, "coordination_number": 6, "shape": "distorted octahedral", "opposite_each_other": ["F and OH", "H₂O and H₂O", "H₂O and O"], "bonds_to_the_centre": [{"donor": "F", "B3LYP-D4_lengths_Å": [1.902], "ωB97M-V_bond_orders": [0.47]}, {"donor": "O", "B3LYP-D4_lengths_Å": [1.602], "ωB97M-V_bond_orders": [1.98]}, {"donor": "OH", "B3LYP-D4_lengths_Å": [1.901], "ωB97M-V_bond_orders": [0.62]}, {"donor": "H₂O", "B3LYP-D4_lengths_Å": [2.082, 2.085, 2.512], "ωB97M-V_bond_orders": [0.31, 0.31, 0.1]}], "ωB97M-V_charges_e": {"V": 1.45, "F": -0.68, "H₂O, on average": 0.14, "OH": -0.58, "O": -0.61}, "ωB97M-V_spin_on_the_centre": 1.09, "most_positive_proton": {"on": "O", "ωB97M-V_charge_e": 0.44, "B3LYP-D4_bond_length_Å": 0.972}, "ωB97M-V_levels_eV": {"highest filled": -9.467, "lowest empty": 0.588}, "ωB97M-V_dipole_D": 10.49, "ωB97M-V_SMD_solvation_energy_kJ_per_mol": -173.5, "B3LYP-D4_zero_point_energy_kJ_per_mol": 241.1, "symmetry_number": 1, "searched": {"relaxations by the learned potential": 132, "constitutions ranked by DFT": 7, "forms that DFT began to relax": 7}, "other_forms": [{"form": "[VOF(OH)(H₂O)₂]", "spin": "doublet", "shape": "trigonal bipyramidal", "donors": {"F": 1, "H₂O": 2, "OH": 1, "O": 1}, "free_energy_above_it_with_no_outer_waters_kJ_per_mol": {"ωB97M-V": -17.0, "PBE0-D3(BJ)": -22.1, "r²SCAN-D4": -16.9, "LC-ωPBE-D3(BJ)": -21.0}}], "B3LYP-D4_harmonic_wavenumbers_cm⁻¹": "90 95 109 129 132 148 152 177 183 197 233 248 281 304 314 346 388 430 446 463 500 545 644 671 853 996 1559 1573 1597 3734 3737 3768 3797 3806 3811 3849", "B3LYP-D4_atoms_Å": "V 0.000 0.000 0.000; F -0.522 -0.993 1.536; O -0.510 1.715 1.071; O -0.413 0.875 -1.636; O -2.502 -0.222 -0.064; O -0.148 -1.776 -1.077; O 1.593 0.085 0.146; H -2.964 0.586 -0.336; H -0.591 -1.718 -1.940; H -1.083 2.357 0.618; H -0.432 1.844 -1.607; H -2.789 -0.382 0.848; H -0.927 1.538 1.931; H -0.564 -2.517 -0.605", "forms_compared_with_outer_waters": {"about": "Each is from its own search, and as DFT left it. Their free energies are by ωB97M-V and the learned potential's vibrations, and are unsure by about 10 kJ/mol. ", "forms": [{"form": "[VOF(OH)(H₂O)₃]", "spin": "doublet", "shape": "octahedral", "donors": {"F": 1, "H₂O": 3, "OH": 1, "O": 1}, "free_energy_kJ_per_mol": 0}, {"form": "[VOF(OH)(H₂O)₂]", "spin": "doublet", "shape": "trigonal bipyramidal", "donors": {"F": 1, "H₂O": 2, "OH": 1, "O": 1}, "free_energy_kJ_per_mol": 4}]}, "its_clusters_with_outer_waters": [{"hydrogen_bonds_given_to_the_outer_waters": 7, "hydrogen_bonds_taken_from_them": 4, "ωB97M-V_charge_on_them_e": 0.22, "B3LYP-D4_bonds_to_the_centre_Å": {"F": [1.968], "O": [1.601], "OH": [1.938], "H₂O": [2.057, 2.06, 2.345]}, "ωB97M-V_chemical_potential_less_that_with_no_outer_waters_kJ_per_mol": -23.9}], "the_first_cluster's_B3LYP-D4_atoms_Å": "V 0.000 0.000 0.000; F -0.079 -0.599 1.873; O 0.989 1.725 0.542; O -0.535 0.894 -1.634; O -1.780 1.238 0.893; O -1.430 -1.413 -0.439; O 1.291 -0.836 -0.444; H -2.208 1.839 0.249; H -1.924 -1.240 -1.286; H 0.544 2.568 0.261; H 0.134 1.502 -2.008; H -2.445 1.058 1.592; H 1.281 1.851 1.488; H -2.087 -1.756 0.224; O -2.480 -0.577 -2.763; H -3.292 -0.105 -2.471; H -1.745 0.061 -2.577; O -3.284 -2.342 1.261; H -3.407 -3.304 1.279; H -2.909 -2.083 2.148; O 0.086 6.253 1.125; H -0.637 6.402 1.755; H 0.112 7.061 0.588; O -2.142 -1.269 3.441; H -1.349 -1.004 2.918; H -2.725 -0.480 3.402; O -2.560 2.656 -1.374; H -3.387 2.144 -1.511; H -1.835 2.011 -1.592; O -5.166 -0.443 0.731; H -6.072 -0.765 0.852; H -4.580 -1.230 0.867; O 1.894 2.094 3.037; H 1.963 1.161 3.361; H 1.229 2.511 3.607; O 1.972 -0.587 3.541; H 1.661 -0.894 4.406; H 1.199 -0.692 2.934; O -0.187 3.977 -0.373; H -1.129 3.805 -0.556; H -0.140 4.810 0.155; O -3.817 0.840 2.751; H -4.469 0.479 2.104; H -4.222 1.628 3.142; O -4.654 0.815 -1.665; H -5.488 0.938 -2.143; H -4.891 0.360 -0.819; O 1.209 3.006 -2.561; H 0.873 3.382 -3.388; H 0.757 3.514 -1.849"}], "notes_on_the_results": {"doubts": ["[VOF(OH)(H₂O)₃]: In a cluster with outer waters: It has an imaginary wavenumber of 128i cm⁻¹, which was counted as real, so it may not be a minimum."]}, "run_times": ["a search by a learned potential (OrbMol-v2, with a cheap continuum), with single points by B3LYP-D4 in C-PCM water in PySCF, 2 runs (3 to 17 atoms): 18 to 147 s each on 8 vCPUs (AMD EPYC).", "relaxation of the likeliest forms by B3LYP-D4 in C-PCM water, in PySCF, 2 runs (14 atoms): 321 to 442 s each on 8 vCPUs (AMD EPYC).", "a search by a learned potential (OrbMol-v2, with a cheap continuum), with single points and forces by B3LYP-D4 in C-PCM water in PySCF, 2 runs (14 to 17 atoms): 151 to 195 s each on 8 vCPUs (AMD EPYC).", "relaxation of the likeliest forms by B3LYP-D4 in C-PCM water, in PySCF (3 atoms): 17 s on 4 vCPUs (AMD EPYC).", "vibrations by B3LYP-D4 in C-PCM water, in PySCF, 4 runs (2 to 11 atoms): 5 to 277 s each on 4 vCPUs (AMD EPYC).", "def2-TZVPD single points in PySCF, in four functionals in SMD water, and in ωB97M-V also in C-PCM and a vacuum, 10 runs (2 to 14 atoms): 5 to 570 s each on 4 vCPUs (AMD EPYC, Intel Xeon).", "vibrations by B3LYP-D4 in C-PCM water, in PySCF, 2 runs (14 atoms): 137 to 226 s each on 16 vCPUs (AMD EPYC, Intel Xeon).", "a search for forms with more bound waters by a learned potential (OrbMol-v2, with a cheap continuum), with single points by B3LYP-D4 in C-PCM water in PySCF (17 atoms): 36 s on 8 vCPUs (Intel Xeon).", "a search of outer waters by a learned potential (OrbMol-v2, with a cheap continuum), 3 runs (47 to 50 atoms): 661 to 1,500 s each on 32 vCPUs (AMD EPYC, Intel Xeon).", "relaxation with outer waters by B3LYP-D4 in C-PCM water, in PySCF, 4 runs (47 to 50 atoms): 634 to 1,213 s each on 16 vCPUs (AMD EPYC, Intel Xeon).", "a search of outer waters by a learned potential (OrbMol-v2, with a cheap continuum), with a closed-shell stand-in for the centre (50 atoms): 1,424 s on 32 vCPUs (AMD EPYC).", "vibrations with outer waters by B3LYP-D4 in C-PCM water, in PySCF, 5 runs (50 atoms): 1,356 to 2,540 s each on 32 vCPUs (AMD EPYC, Intel Xeon).", "def2-TZVPD single points in PySCF, in three functionals in SMD water, 3 runs (47 to 50 atoms): 1,283 to 1,598 s each on 16 vCPUs (AMD EPYC, Intel Xeon).", "relaxation by B3LYP-D4 in C-PCM water, in PySCF (2 atoms): 17 s on 4 vCPUs (AMD EPYC)."]}